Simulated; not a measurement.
{"formula": "CaZnSi2O6", "space_group": "C2/c", "property": "vacancy", "of": {"defect": "Ca vacancy", "charge": 0}, "method": {"name": "r²SCAN supercell, relaxed in a fixed cell", "program": "dft", "known_error": "In 25 pure metals the vacancy's energy was 0.3 eV from the measured one on average and up to 1.1 eV off, and five vacancies other than O's in compounds with a gap were 0.2 to 1.1 eV too low; no alloy or metallic compound was checked, and of magnetic compounds only two oxides, whose O vacancies were 0.3 and 0.9 eV too high."}, "notes": ["It is in a supercell of 120 atoms that repeats every 10.4 Å.", "In the compound the chemical potential of Ca is at most its element's, and wherever it is lower, the vacancy costs less by as much.", "Only the neutral defect was calculated, though in a crystal with a gap a charged one may cost less.", "The remaining notes are on the crystal's structure and ground state.", "The gap in r²SCAN is typically 20 to 30% too narrow, by our tests."], "caution": "Some of these results are doubtful; see the notes after them.", "structure": {"cell": {"a": 9.815, "b": 8.95, "c": 5.256, "beta": 105.93}, "sites": [["Ca", "4e", 0, 0.2009, 0.25], ["Zn", "4e", 0, 0.5943, 0.25], ["Si", "8f", 0.2136, 0.0927, 0.7699], ["O", "8f", 0.1164, 0.4111, 0.1439], ["O", "8f", 0.1396, 0.2492, 0.6775], ["O", "8f", 0.1499, 0.0186, 0.005]], "relaxed_in": "r²SCAN", "starting_structure": "a measured one from the Crystallography Open Database"}, "values": {"formation_energy_with_its_atom_put_in_its_element_eV": 10.45, "the_same_with_no_atom_moved_eV": 11.23, "element_as": "fcc Ca (space group Fm-3m)", "change_of_net_moment_muB": 2.0}, "ground_state": {"method": "r²SCAN", "program": "dft", "energy_above_hull_meV_per_atom": 10, "magnetic_order": "none"}, "notes_on_the_results": {"notes": ["Relaxing moves the nearest atoms: 8 O by 0.05 to 0.23 Å outwards.", "The crystal's gap in r²SCAN is 4.98 eV, and the vacancy leaves 2.0 holes in the valence band or near it.", "Many real oxides, nitrides and halides trap a hole on one or two anions beside a cation's vacancy, and a functional without exact exchange tends to spread it. So such a vacancy's empty levels may lie much deeper in the gap, and nothing here shows that it is a shallow acceptor.", "A learned potential (PET-OMat) gave DFT its first guess, and found no other low minimum by pushing the atoms around this vacancy. Four further starting structures for DFT had a new bond between two of the vacancy's anions. Those gave no clearly lower form. Also relaxed: the same site from a starting structure with bonded anions, 2.00 eV higher (its largest move is O's 1.21 Å and its shortest new contact is O–O at 1.59 Å)."]}, "run_times": {"this_property": ["The learned potential PET-OMat, relaxations of a supercell with a vacancy (119 atoms, 1 defect position): 3.1 min on 16 vCPUs (AMD EPYC).", "r²SCAN relaxation in a fixed cell, 10 runs (4 k-points): from 34 s (120 atoms, 6 steps) to 77 s (119 atoms, spin-polarised, 7 steps) on 16 vCPUs (AMD EPYC), summing to 9.6 min.", "r²SCAN single point, 20 runs (119 atoms, spin-polarised): from 33 s (4 k-points) to 2.0 min (12 k-points) on 16 vCPUs (AMD EPYC), summing to 17 min.", "r²SCAN single point, 2 runs (20 atoms): 9 s (24 k-points) and 24 s (72 k-points) on 4 vCPUs (AMD EPYC).", "Together these used 8.0 vCPU-hours.", "Its runs, timed or not, include those on the perfect crystal, but not any shared ones behind its element's energy."]}}